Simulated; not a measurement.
{"formula": "V5Ga5Al2", "space_group": "C2/m", "property": "electric field gradients and quadrupole couplings", "method": {"name": "r²SCAN", "program": "dft", "known_error": "In our tests on 74 crystals, none a known magnet or with a U, 83 quadrupole couplings lay typically 10% from the measured ones, but small ones can be far off, and in four salts with nearly degenerate d orbitals Fe's Mössbauer splittings were mostly 1.6 to 3 times too large."}, "notes": ["The gradients are for atoms at rest. Vzz is the tensor's principal value of largest size. A coupling is the size of eQVzz/h, for the isotope's tabulated quadrupole moment Q (Stone, IAEA, INDC(NDS)-0833, 2021). A site's number counts its element's sites in the structure's order.", "The gradients are those of the magnetic state, whose order, uneven filling of the orbitals or slight distortion can give a site a gradient or an asymmetry that the structure's symmetry forbids. Where it makes a site's atoms differ, the largest is given. An NQR line leaves out the hyperfine field of that order, which would split it.", "The remaining notes are on the crystal's structure and ground state.", "r²SCAN can give a metal moments that are too large, or that the real one lacks, and can choose the wrong order.", "r²SCAN's large moments on V made several metals' volumes over 5% too large in our tests."], "caution": "Some of these results are doubtful; see the notes after them.", "values": {"sites": {"V1": {"Vzz_1e21_V_per_m2": -4.11, "asymmetry": 0.45, "isotope": "51V", "quadrupole_coupling_size_MHz": 5.17, "highest_NQR_line_MHz": 1.09}, "V2": {"Vzz_1e21_V_per_m2": -2.56, "asymmetry": 0.99, "isotope": "51V", "quadrupole_coupling_size_MHz": 3.22, "highest_NQR_line_MHz": 0.617}, "V3": {"Vzz_1e21_V_per_m2": 4.23, "asymmetry": 0.35, "isotope": "51V", "quadrupole_coupling_size_MHz": 5.31, "highest_NQR_line_MHz": 1.12}, "Ga1": {"Vzz_1e21_V_per_m2": -7.84, "asymmetry": 0.34, "isotope": "69Ga", "quadrupole_coupling_size_MHz": 32.4, "highest_NQR_line_MHz": 16.5}, "Ga2": {"Vzz_1e21_V_per_m2": 7.41, "asymmetry": 0.1, "isotope": "69Ga", "quadrupole_coupling_size_MHz": 30.6, "highest_NQR_line_MHz": 15.3}, "Ga3": {"Vzz_1e21_V_per_m2": 4.41, "asymmetry": 0.46, "isotope": "69Ga", "quadrupole_coupling_size_MHz": 18.2, "highest_NQR_line_MHz": 9.43}, "Al": {"Vzz_1e21_V_per_m2": 2.8, "asymmetry": 0.96, "Vzz_axis": "along b", "isotope": "27Al", "quadrupole_coupling_size_MHz": 9.91, "highest_NQR_line_MHz": 2.64}}}, "structure": {"cell": {"a": 9.508, "b": 4.505, "c": 8.614, "beta": 108.08}, "sites": [["V", "2a", 0, 0, 0], ["V", "4i", 0.2366, 0, 0.9124], ["V", "4i", 0.2608, 0, 0.5866], ["Ga", "2d", 0, 0.5, 0.5], ["Ga", "4i", 0.2472, 0, 0.248], ["Ga", "4i", 0.4875, 0, 0.1519], ["Al", "4i", 0.0063, 0, 0.337]], "relaxed_in": "r²SCAN", "starting_structure": "a calculated one from the Alexandria database"}, "ground_state": {"method": "r²SCAN", "program": "dft", "energy_above_hull_meV_per_atom": 103, "magnetic_order": "antiferromagnetic"}, "notes_on_the_results": {"notes": ["By Löwdin's projections, Al's p orbital along the axis of Vzz holds 0.61 electrons, and the two across it 0.79 each on average. These counts move charge from anions to cations, so they compare only between sites with like neighbours, and to about 0.03 electron. In our tests an imbalance of under 0.2 electron followed the gradient poorly.", "At V1, V2, V3, Ga1, Ga2 and Ga3, a coarser mesh of k-points may change the gradient by up to a quarter, or by 0.04 × 10²¹ V/m² where it is small.", "Where the asymmetry is near 1, Vzz's sign and axis say little."]}, "run_times": {"this_property": ["r²SCAN single point with electric field gradients, 2 runs (24 atoms, spin-polarised): 2.6 min (270 k-points) and 4.5 min (540 k-points) on 16 vCPUs (Intel Xeon).", "r²SCAN single point (24 atoms, 270 k-points, spin-polarised): 59 s on 16 vCPUs (AMD EPYC).", "Together these used 2.2 vCPU-hours."]}}